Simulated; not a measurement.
{"formula": "Ag2GaAlTe4", "space_group": "I-4", "property": "vacancy", "of": {"defect": "Ag vacancy", "site": ["Ag", "2c", 0, 0.5, 0.25], "charge": 0}, "method": {"name": "r²SCAN+rVV10 supercell, relaxed in a fixed cell", "program": "dft", "known_error": "In 25 pure metals the vacancy's energy was 0.3 eV from the measured one on average and up to 1.1 eV off, and five vacancies other than O's in compounds with a gap were 0.2 to 1.1 eV too low; no alloy or metallic compound was checked, and of magnetic compounds only two oxides, whose O vacancies were 0.3 and 0.9 eV too high."}, "notes": ["It is in a supercell of 64 atoms that repeats every 12.7 Å.", "In the compound the chemical potential of Ag is at most its element's, and wherever it is lower, the vacancy costs less by as much.", "This functional tends to spread holes that may really be localised, with a distortion and a deep level, and no starting structure was made to localise a single one.", "Only the neutral defect was calculated, though in a crystal with a gap a charged one may cost less.", "An element's sites are numbered in the order in which the structure lists them.", "The values leave out spin–orbit coupling.", "The remaining notes are on the crystal's structure and ground state.", "r²SCAN+rVV10 puts Cu's and Ag's filled d levels too high, so such a compound's gap is typically 0.6 to 1.1 eV too narrow, and can close.", "With spin–orbit coupling a gap in r²SCAN+rVV10 is usually too narrow, so it needn't be nearer the real one than the gap without."], "caution": "Some of these results are doubtful; see the notes after them.", "structure": {"cell": {"a": 6.339, "c": 12.021}, "sites": [["Ag", "2a", 0, 0, 0], ["Ag", "2c", 0, 0.5, 0.25], ["Ga", "2b", 0, 0, 0.5], ["Al", "2d", 0, 0.5, 0.75], ["Te", "8g", 0.2305, 0.25, 0.6254]], "relaxed_in": "r²SCAN+rVV10", "starting_structure": "a calculated one from the Open Quantum Materials Database"}, "values": {"formation_energy_with_its_atom_put_in_its_element_eV": 0.45, "the_same_with_no_atom_moved_eV": 0.81, "element_as": "fcc Ag (space group Fm-3m)", "change_of_net_moment_muB": null}, "ground_state": {"method": "r²SCAN+rVV10", "program": "dft", "energy_above_hull_meV_per_atom": 1, "magnetic_order": "none"}, "notes_on_the_results": {"notes": ["Of the sites that DFT relaxed, the cheapest is Ag2.", "Relaxing moves the nearest atoms: 4 Te by 0.24 Å inwards.", "It has no moment in this cell, where both spins share an odd number of electrons equally, though a lone vacancy would have at least one unpaired. The crystal's gap in r²SCAN+rVV10 is 1.19 eV, and the vacancy leaves 1.0 holes in the valence band or near it. Electrons or holes crowd the band of so small a cell, and an estimate of that, 0.16 eV, has been taken off the energy. Even so, the vacancy's energy can lie 0.5 eV from a lone one's.", "A learned potential (PET-OMat) gave DFT its first guesses, and found no other low minimum by pushing the atoms around this vacancy. Also relaxed: Ag1, 0.02 eV higher (its largest move is Te's 0.24 Å)."]}, "run_times": {"this_property": ["The learned potential PET-OMat, relaxations of a supercell with a vacancy (63 atoms, 2 defect positions): 54 s on 16 vCPUs (AMD EPYC).", "r²SCAN+rVV10 relaxation in a fixed cell, 3 runs (9 k-points, 4 steps): from 40 s to 43 s (both of those: 63 atoms) on 16 vCPUs (AMD EPYC), summing to 2.0 min.", "r²SCAN+rVV10 single point, 8 runs (63 atoms): from 26 s (9 k-points) to 57 s (9 k-points, spin-polarised) on 16 vCPUs (AMD EPYC), summing to 5.7 min.", "r²SCAN+rVV10 single point, 2 runs (8 atoms): 11 s (72 k-points) and 15 s (128 k-points) on 4 vCPUs (AMD EPYC).", "Together these used 2.3 vCPU-hours.", "Its runs, timed or not, include those on the perfect crystal, but not any shared ones behind its element's energy."]}}